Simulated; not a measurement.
{"formula": "SrCuMnTe3", "space_group": "P2_1/m", "property": "orbital make-up of the electronic states", "method": {"name": "r²SCAN+rVV10, with Löwdin's projections of the states", "program": "our DFT code", "known_error": "In our tests on 61 crystals, our DFT code and VASP agreed within 0.05 eV on a centre and 1 point on a share nine times in ten, but another choice of orbitals often changes a share by 10 to 60% of itself, and typically moves a centre by 0.1 eV, or by 0.3 for an early metal's d and 0.7 for a metal's p."}, "notes": ["Our DFT code projects the states on free atoms' orbitals, made orthogonal by Löwdin's method, and our own script averages over energy, so counts and shares are approximate.", "A shell's centre is the mean energy of the middle 80% of its filled states, over all its element's atoms, and its marks are the means around their 10% and 90% points. Its count includes its share of the bonds, so a formally empty shell has one too.", "Energies are from the Fermi level, and states are counted down to −12 eV, or −17 for Te 5s and Te 5p. A shell may have gaps between its marks, so its centre is a mean and needn't be a level. Weight in a distant band can pull a mark far out, and the centre too.", "Densities of states are of both spins, and are converged to about 5%, except beside narrow peaks and in dips. Those at the Fermi level are averaged over about 0.1 eV, so beside a steep edge they take in its tail.", "The rest of the states lies in shells that aren't named, such as most elements' outer s, or in no orbital, as between the atoms. Most metals' empty p shells aren't projected on, so their neighbours' counts and shares take in part of that weight.", "The empty d shell of Sr is projected on for the shares, and not for the counts.", "The d shell of Sr is wide enough to take in part of the neighbours' states, so its weight at the Fermi level can be too high.", "These states are calculated without spin–orbit coupling, which would split Te 5p.", "The remaining notes are on the crystal's structure and ground state.", "r²SCAN+rVV10 can give a metal moments that are too large, or that the real one lacks, and can choose the wrong order."], "values": {"filled_shells": {"Cu 3d": {"electrons_per_atom": 9.8, "centre_eV": -2.53, "lower_mark_eV": -3.7, "upper_mark_eV": -1.3}, "Mn 3d": {"electrons_per_atom": 5.4, "centre_eV": -3.43, "lower_mark_eV": -4.3, "upper_mark_eV": -1.7}, "Te 5s": {"electrons_per_atom": 1.9, "centre_eV": -11.1, "lower_mark_eV": -11.8, "upper_mark_eV": -8.7}, "Te 5p": {"electrons_per_atom": 4.9, "centre_eV": -2.64, "lower_mark_eV": -4.6, "upper_mark_eV": -0.6}}, "states_at_the_fermi_level_per_eV_per_atom": 0.58, "mean_states_per_eV_per_atom_in_ranges_from_the_fermi_level": {"−1.5 to 0 eV": 0.68, "−0.3 to 0 eV": 0.53, "0 to 0.3 eV": 0.48, "0 to 1.5 eV": 0.13}, "shares_at_the_fermi_level_percent": {"Te 5p": 69, "Mn 3d": 12, "Cu 3d": 7, "Sr 4d": 6, "Te 5s": 1, "the rest": 4}, "states_at_the_fermi_level_per_eV_per_atom_of_its_element": {"Sr 4d": 0.22, "Cu 3d": 0.25, "Mn 3d": 0.43, "Te 5s": 0.016, "Te 5p": 0.79}}, "structure": {"cell": {"a": 8.686, "b": 4.173, "c": 9.348, "beta": 103.9}, "sites": [["Sr", "2e", 0.186, 0.25, 0.2484], ["Cu", "2e", 0.0654, 0.25, 0.5749], ["Mn", "2e", 0.6691, 0.25, 0.1492], ["Te", "2e", 0.1131, 0.25, 0.8687], ["Te", "2e", 0.5539, 0.25, 0.8433], ["Te", "2e", 0.7592, 0.25, 0.4604]], "relaxed_in": "r²SCAN+rVV10", "starting_structure": "a calculated one from the Alexandria database"}, "ground_state": {"method": "r²SCAN+rVV10", "program": "our DFT code", "energy_above_hull_meV_per_atom": 74, "magnetic_order": "ferromagnetic"}, "notes_on_the_results": {"notes": ["Within 1.5 eV of the Fermi level the density of states, per eV and atom and averaged over about 0.1 eV, is highest (0.98) at −1.10 eV. Unaveraged, it is under 0.002, as in a gap or a very light band, from about +0.58 to +1.03 eV."]}, "run_times": {"this_property": ["Our DFT code, r²SCAN+rVV10 single point with density of states, 2 runs (12 atoms, 180 k-points, 1,024-point k-mesh for the density of states, spin-polarised): 1.9 to 2.6 min each on 16 vCPUs (AMD EPYC).", "Of these, the runs added for the analysis of the shells (methods run: r²SCAN+rVV10) used 41 vCPU-minutes.", "Of these, the runs added for the analysis of the Fermi level (methods run: r²SCAN+rVV10) used 31 vCPU-minutes.", "A calculation may also rest on runs that weren't added for it."]}}